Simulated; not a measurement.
{"film": "amorphous In–Ti oxide (In:Ti = 5:1)", "defect": "one added H", "series": "Added H atoms in amorphous In–Ti oxide (In:Ti = 5:1), from site to site", "method": "Plane-wave PAW DFT in our DFT code, at the one k-point (¼, ¼, ¼) and at the film's own fixed lattice. r²SCAN found the structures, with the middle of a smooth cutoff at 330 eV in the searches and then at 540 eV. HSE06, DD-PBE0 and HISS are single points at those structures, at 510 eV. DD-PBE0 has 1/ε∞ = 0.24 of exact exchange, by the film's calculated ε∞, and HISS is a double range-separated hybrid. An even number of electrons was relaxed without spin, and then tested for a lower magnetic state in r²SCAN, but in the hybrids' single points only at saddles with a narrow gap, and where Ti has about a fifth or more of r²SCAN's highest filled level. \"HSE06, relaxed\" is no single point, but has each structure converged again in HSE06. At each charge DFT relaxed starting structures about the site, and for a full shell that stayed there a learned potential proposed more. The lowest form at the site was taken, which needn't be the lowest in the cell. Where hops were searched, it then settled, step by step, into any lower minimum that it reaches with its electrons kept, either over less than 0.2 eV or, if that minimum is no hop away, by a way no higher than its lowest hop. Values are for the settled form unless they say otherwise. No search was made for single electrons on one or two Ti ions, which r²SCAN may not hold. H was searched throughout one sphere, of radius 3.5 Å about an O, so its forms lie at different places. At +1 it's a hydroxyl. At −1 it was searched as H⁻ on metal, and separately as a hydroxyl beside two electrons that metals trap within 4.2 Å of the H, and a level takes the lower of those in each method unless it says otherwise. That second search mostly began by drawing two metals together as the O between them made way, or by making room for a lone pair on any Sn, Sb or Ge. It had no learned potential, hops or settling, so how fast its form arises is unknown, and charge 0 wasn't started from it. A hop moves an O or H by over 1.5 Å to another site, or changes what an H is bonded to. It keeps any trapped electrons at every minimum and saddle on its way, and in r²SCAN has a barrier back of at least 0.15 eV. Its barrier is r²SCAN's highest saddle over the start, with no zero-point energy or correction for images. Where it has several, those within 0.1 eV of that one were tested too, and some lower ones, as where its prefactor is large. Its rate adds the waiting time over any of them that lengthens the wait by a quarter or more in some method. An untested one may still be the slowest. A rate is along that one way, and counts no time in any minimum but the start. A hop's end may fall further. A single hop may be undone, so these aren't the activation energies of diffusion. Climbing-image nudged elastic bands (NEBs) ran towards the likeliest neighbouring minima. A saddle was sought at each hump, and any that converged was relaxed down both sides, until saddles, or NEBs with no hump, joined the two ends, or a few rounds had run. The lowest hops found are given, with each sort of end in turn. Rates are from harmonic transition-state theory with quantum modes and no thermal expansion, times Skodje and Truhlar's tunnelling factor for a parabolic barrier. A prefactor is one saddle's rate divided by exp(−barrier/kT), so it includes the zero-point energy, which the barrier leaves out. Every method's rate has r²SCAN's prefactor, in which any other mode within 15 cm⁻¹ of zero counts as 15. The modes are the whole cell's, at the lower cutoff. Structures and charges are r²SCAN's. A metal counts as bonded to O and to H within 2.65 and 2.45 Å for In and 2.55 and 2.3 Å for Ti. A bond to O is broken or made if it passes that by 0.15 Å on both sides. Coordinates are in Å from the O, the vacant site, the H or the middle of two H.", "film's_making": "The film is modelled by 6 cubic and periodic cells of 155 atoms, with no surface and no hydrogen of their own. They're fully oxidised (In at +3, Ti at +4), so no cation dopes them, and they have no carriers. A learned potential cooled each from a melt, at 30 K/ps from 1,900 to 700 K, at no pressure. Its cations began mixed at random, and cells so small can't show whether they would separate. 1 more of this film's cells was dropped for beginning to crystallise. r²SCAN relaxed the cells to zero pressure, though a cube keeps a shear stress, mostly of 1 to 2 GPa, and aged them: it put a vacancy (neutral, and +2) or a proton at each O, or a hydride beside each metal atom, relaxed, undid that and relaxed again, and kept forms that were over 0.04 eV lower with no O–O or metal–metal bond. A wider search can still find lower ones. A sputtered or ALD film isn't made so, and its structure may differ.", "known_errors": "A random sample of defects was repeated, across some tens of amorphous oxides of In or Sn with various other cations. At the same structures, 55 r²SCAN barriers differed in VASP by 0.04 eV (root mean square; 5% of their mean). Against the RPA at the same structures, 227 barriers differed by 14% of their mean in r²SCAN, 8% in HSE06, 7% in DD-PBE0 and 18% in HISS (root mean squares). On average r²SCAN's were 7% lower, and HISS's 7% higher. The following tests are of the same methods in amorphous In–Ga–Zn oxides, and not in this film. At 34 sites r²SCAN's search was repeated with twice the effort and another seed. Of their 50 lowest barriers, 37 stayed within 0.05 eV. The rest moved by a median of 24%, and three several-fold, mostly as the defect began in another form. At the full cutoff and with opposite finite differences, 12 hops' r²SCAN prefactors moved by 0.08 of a decade (root mean square; 20%), but the harmonic approximation itself wasn't tested. Converged again in cells eight times as large, in r²SCAN at the lower cutoff, 61 barriers moved by 0.10 eV (root mean square; 12% of their mean), and most where the defect rearranges the film widely. Nine more had saddles whose filled level lay over r²SCAN's conduction edge or within 0.3 eV of it, and at least four of those ionised. Even with their electrons kept at the defect, the nine fell by 25% on average (17% in HSE06 at those structures), and two by over 75%. ", "lab_check": "Nothing that this method gives for defects in this film has been checked against measurements. Against six measured amorphous oxides with Sn or Mg, HSE06's gaps were on average 31% too narrow, and HISS's and DD-PBE0's 12 and 15% off (root mean squares). What follows is of the same method in oxides of In, Ga and Zn alone. We found no measurement of single hops in a film, or of H⁻'s, so only H⁺'s long-range diffusion was tested. For H⁺ in crystalline In₂O₃, HSE06's diffusivity at 450 °C was 6 times the measured one, within our bar of 30 times, but its activation energy was 44% (0.21 eV) too high, which misses our bar of 25%. In amorphous InGaZnO₄, HSE06's diffusivity (a geometric mean of eight cells) was off from four measured ones by a factor of 12 (from the logarithms' root mean square), within the bar of 30, being about 12 times too low at 100 °C and 19 times too high at 400. Its activation energy was 54% (0.44 eV) over the slope through those four, which misses the bar of 25%, and the other methods' were 46 to 68% over. The search was widened after the first comparison, in which HSE06 had a factor of 14 and 61%. The four are from one study, by way of a later paper's figure, of films rich in H whose ratio we took to be 1:1:1, and don't lie on one line: deuterium's slope up to 200 °C is 0.89 eV, and H's from 300 °C is 1.29. In crystalline ZnO, where we set no bar as measured slopes disagree, HSE06's diffusivity at 300 °C was about 85 times two measured ones, which traps may lower. Models of films' anneals and transistors' drift that were built on like calculations have missed their tests against measurements.", "cell": {"atoms": "In50 Ti10 O95", "side_Å": 12.68, "film's_density_g/cm³": 6.37}, "site": "cell 6, site 62, an O that was chosen at random, apart from its cell's others", "charges": [{"charge": "+1", "start": {"hydrogen_is": "a hydroxyl", "hydrogen": [{"nearest_O_Å": 0.984, "next_O_Å": 1.72, "between_those_O_Å": 2.69, "nearest_O's_metals": "Ti at 1.93 Å (6 O), In at 2.19 Å (6 O)", "Bader_charge_e": 0.64}]}, "search": "16 relaxations at neighbouring places, 24 NEBs and 24 saddles", "hops": [{"hop": "the proton moves to another O", "saddles_on_the_way": 3, "at_the_highest": "a rearrangement on the way", "H_moves_Å": [3.46], "film's_change": {"furthest_move": "In by 0.85 Å", "move_over_0.5_Å": "1 In and 2 O", "bonds_broken": "3 In–O", "bonds_made": "3 In–O"}, "saddle": {"its_unstable_mode_moves_most": "In", "hydrogen": [{"nearest_O_Å": 0.972, "next_O_Å": 2.08, "between_those_O_Å": 2.53, "nearest_O's_metals": "Ti at 2.16 Å (5 O), In at 2.21 Å (5 O), In at 2.47 Å (6 O)", "Bader_charge_e": 0.57}], "atoms_within_3.5_Å_of_the_moving_H_xyz": "H 0.00 0.00 0.00; O -0.10 0.65 -0.71; O 1.33 0.82 1.37; O -0.71 -1.80 -1.35; Ti 0.68 2.23 0.54; In 1.27 -1.10 -1.79; In -2.17 0.27 -1.39; O -0.59 -1.86 1.77; In 0.01 -0.05 2.79; O 2.74 -1.10 -0.26; O -2.02 0.65 2.32; In -1.98 -2.53 0.40; O -0.56 2.79 1.76; O -3.31 -0.85 -0.03; O 0.63 3.17 -1.18", "imaginary_wavenumber_cm⁻¹": 63}, "end": {"hydrogen_is": "a hydroxyl", "hydrogen": [{"nearest_O_Å": 0.97, "next_O_Å": 2.28, "between_those_O_Å": 2.59, "nearest_O's_metals": "Ti at 2.20 Å (5 O), In at 2.21 Å (6 O), In at 2.63 Å (6 O)", "Bader_charge_e": 0.57}]}, "end_over_the_start_eV": {"r²SCAN": 0.44, "HSE06": 0.41, "DD-PBE0": 0.42, "HISS": 0.42}, "barrier_eV": {"r²SCAN": 0.77, "HSE06": 0.74, "DD-PBE0": 0.74, "HISS": 0.79}, "barrier's_range_across_methods": {"eV": 0.04, "percent_of_their_mean": 6}, "zero-point_change_eV": 0.04, "rates": {"100 °C": {"prefactor_THz": 1.1, "log10_of_the_rate_per_second": {"r²SCAN": 1.7, "HSE06": 2.0, "DD-PBE0": 2.0, "HISS": 1.4}, "range_in_decades": 0.6, "H's_rate_over_D's": 0.8}, "250 °C": {"prefactor_THz": 1.5, "log10_of_the_rate_per_second": {"r²SCAN": 4.8, "HSE06": 5.0, "DD-PBE0": 5.0, "HISS": 4.6}, "range_in_decades": 0.4, "H's_rate_over_D's": 0.9}, "400 °C": {"prefactor_THz": 1.7, "log10_of_the_rate_per_second": {"r²SCAN": 6.5, "HSE06": 6.7, "DD-PBE0": 6.7, "HISS": 6.3}, "range_in_decades": 0.3, "H's_rate_over_D's": 0.9}}}, {"hop": "the proton moves to another O", "saddles_on_the_way": 2, "H_moves_Å": [3.75], "film's_change": {"furthest_move": "O by 2.31 Å", "move_over_0.5_Å": "8 O", "bonds_broken": "5 In–O", "bonds_made": "5 In–O"}, "saddle": {"its_unstable_mode_moves_most": "H", "hydrogen": [{"nearest_O_Å": 1.136, "next_O_Å": 1.3, "between_those_O_Å": 2.38, "nearest_O's_metals": "Ti at 1.90 Å (5 O), In at 2.06 Å (6 O)", "Bader_charge_e": 0.63}], "atoms_within_3.5_Å_of_the_moving_H_xyz": "H 0.00 0.00 0.00; O 0.38 1.07 -0.08; O -0.59 -1.00 0.58; In 0.04 1.01 1.94; O -0.49 -0.72 -2.44; In -1.98 -1.56 -0.86; O 1.77 -0.47 2.13; O -1.94 1.77 1.48; Ti 0.74 2.86 -0.63; In 0.04 -1.85 2.39; O 0.57 1.85 -2.41; In -1.54 1.20 -2.52; O 2.98 0.00 -1.31; In 1.53 0.03 -2.87; O -3.05 0.31 -1.17; In 3.12 -1.03 0.60", "imaginary_wavenumber_cm⁻¹": 697}, "end": {"hydrogen_is": "a hydroxyl", "hydrogen": [{"nearest_O_Å": 0.968, "next_O_Å": 2.5, "between_those_O_Å": 2.76, "nearest_O's_metals": "In at 2.21 Å (6 O), In at 2.23 Å (5 O), In at 2.46 Å (6 O)", "Bader_charge_e": 0.56}]}, "end_over_the_start_eV": {"r²SCAN": 0.37, "HSE06": 0.33, "DD-PBE0": 0.34, "HISS": 0.33}, "barrier_eV": {"r²SCAN": 0.81, "HSE06": 0.73, "DD-PBE0": 0.74, "HISS": 0.76}, "barrier's_range_across_methods": {"eV": 0.08, "percent_of_their_mean": 11}, "zero-point_change_eV": -0.06, "rates": {"100 °C": {"prefactor_THz": 11.0, "log10_of_the_rate_per_second": {"r²SCAN": 2.0, "HSE06": 3.1, "DD-PBE0": 3.0, "HISS": 2.7}, "range_in_decades": 1.1, "H's_rate_over_D's": 3.5}, "250 °C": {"prefactor_THz": 4.9, "log10_of_the_rate_per_second": {"r²SCAN": 4.8, "HSE06": 5.6, "DD-PBE0": 5.5, "HISS": 5.3}, "range_in_decades": 0.8, "H's_rate_over_D's": 2.5}, "400 °C": {"prefactor_THz": 3.2, "log10_of_the_rate_per_second": {"r²SCAN": 6.4, "HSE06": 7.0, "DD-PBE0": 6.9, "HISS": 6.8}, "range_in_decades": 0.6, "H's_rate_over_D's": 2.1}}}, {"hop": "the proton moves to another O", "saddles_on_the_way": 1, "H_moves_Å": [1.74], "film's_change": {"furthest_move": "In by 0.57 Å", "move_over_0.5_Å": "1 In", "bonds_broken": "1 In–O", "bonds_made": "1 In–O"}, "saddle": {"its_unstable_mode_moves_most": "H", "hydrogen": [{"nearest_O_Å": 1.235, "next_O_Å": 1.26, "between_those_O_Å": 2.46, "nearest_O's_metals": "Ti at 1.86 Å (6 O), In at 2.15 Å (6 O)", "Bader_charge_e": 0.61}], "atoms_within_3.5_Å_of_the_moving_H_xyz": "H 0.00 0.00 0.00; O -0.37 0.94 -0.72; O -0.02 -1.03 0.72; In -2.12 0.38 0.40; In 1.26 -1.91 -0.70; O 2.40 0.20 -0.55; O -1.33 1.96 1.61; O 1.04 -0.88 -2.57; O -2.48 -1.52 -0.53; O 2.13 0.45 2.19; Ti -0.90 2.27 -1.90; In 1.23 -1.38 2.72; In -1.90 -2.44 1.26; In 0.58 1.86 2.75; O -2.53 -0.67 2.23; O 2.63 -2.01 1.07", "imaginary_wavenumber_cm⁻¹": 1295}, "end": {"hydrogen_is": "a hydroxyl", "hydrogen": [{"nearest_O_Å": 0.978, "next_O_Å": 2.12, "between_those_O_Å": 2.88, "nearest_O's_metals": "In at 2.14 Å (6 O), In at 2.38 Å (7 O), In at 2.44 Å (5 O)", "Bader_charge_e": 0.59}]}, "end_over_the_start_eV": {"r²SCAN": 0.66, "HSE06": 0.55, "DD-PBE0": 0.56, "HISS": 0.43}, "barrier_eV": {"r²SCAN": 1.05, "HSE06": 1.0, "DD-PBE0": 1.01, "HISS": 0.97}, "barrier's_range_across_methods": {"eV": 0.07, "percent_of_their_mean": 7}, "zero-point_change_eV": -0.09, "rates": {"100 °C": {"prefactor_THz": 330.0, "log10_of_the_rate_per_second": {"r²SCAN": 0.3, "HSE06": 1.0, "DD-PBE0": 0.8, "HISS": 1.4}, "range_in_decades": 1.0, "H's_rate_over_D's": 6.7}, "250 °C": {"prefactor_THz": 76.0, "log10_of_the_rate_per_second": {"r²SCAN": 3.8, "HSE06": 4.2, "DD-PBE0": 4.1, "HISS": 4.5}, "range_in_decades": 0.7, "H's_rate_over_D's": 3.3}, "400 °C": {"prefactor_THz": 39.0, "log10_of_the_rate_per_second": {"r²SCAN": 5.7, "HSE06": 6.1, "DD-PBE0": 6.0, "HISS": 6.3}, "range_in_decades": 0.6, "H's_rate_over_D's": 2.5}}}], "notes": ["At the start, relaxing in HSE06 led to another structure, with a move of 1.5 Å, so that has no value."]}, {"charge": "−1", "start": {"hydrogen_is": "H on metal", "hydrogen": [{"nearest_O_Å": 2.481, "its_metals": "In at 1.81 Å (5 O), In at 2.18 Å (5 O)", "Bader_charge_e": -0.48}]}, "search": "22 relaxations at neighbouring places, 12 NEBs and 17 saddles", "ionising": "It can give electrons to the conduction band, as it becomes a hydroxyl. In r²SCAN the lowest such way found has its top 0.94 eV over the start. That is only an upper bound, and has no rate, since the band lies well over its true edge at this k-point.", "hops": [{"hop": "H moves among the metals, but ends on the same ones", "saddles_on_the_way": 1, "H_moves_Å": [1.98], "film's_change": {"furthest_move": "O by 1.80 Å", "move_over_0.5_Å": "4 O, 1 In and 1 Ti", "bonds_broken": "2 In–O and 1 Ti–O", "bonds_made": "4 In–O and 1 Ti–O"}, "saddle": {"its_unstable_mode_moves_most": "O", "hydrogen": [{"nearest_O_Å": 2.257, "its_metals": "In at 1.73 Å (4 O), In at 2.10 Å (5 O)", "Bader_charge_e": -0.37}], "moving_O's_metals": "In at 2.00 Å (5 O), In at 2.05 Å (5 O)", "atoms_within_3.5_Å_of_the_moving_O_xyz": "O 0.00 0.00 0.00; In 0.13 -0.35 -1.97; In -1.39 1.46 0.38; H -2.53 -0.31 0.39; In 0.99 0.06 2.64; O -0.40 1.56 2.37; O 2.10 -1.34 1.69; In -2.13 -1.58 1.48; O 2.40 -0.50 -1.99; O -0.48 -1.68 2.70; O -0.89 3.01 -1.06; O -2.94 1.30 -1.14", "imaginary_wavenumber_cm⁻¹": 66}, "end": {"hydrogen_is": "H on metal", "hydrogen": [{"nearest_O_Å": 2.427, "its_metals": "In at 1.81 Å (5 O), In at 2.12 Å (5 O)", "Bader_charge_e": -0.46}]}, "end_over_the_start_eV": {"r²SCAN": 0.44, "HSE06": 0.48, "DD-PBE0": 0.47, "HISS": 0.54, "HSE06, relaxed": 0.48}, "barrier_eV": {"r²SCAN": 0.79, "HSE06": 0.79, "DD-PBE0": 0.79, "HISS": 0.85, "HSE06, relaxed": 0.8}, "barrier's_range_across_methods": {"eV": 0.06, "percent_of_their_mean": 7}, "zero-point_change_eV": -0.01, "rates": {"100 °C": {"prefactor_THz": 23.0, "log10_of_the_rate_per_second": {"r²SCAN": 2.7, "HSE06": 2.6, "DD-PBE0": 2.7, "HISS": 1.9, "HSE06, relaxed": 2.6}, "range_in_decades": 0.8, "H's_rate_over_D's": 0.9}, "250 °C": {"prefactor_THz": 26.0, "log10_of_the_rate_per_second": {"r²SCAN": 5.8, "HSE06": 5.8, "DD-PBE0": 5.8, "HISS": 5.2, "HSE06, relaxed": 5.7}, "range_in_decades": 0.6, "H's_rate_over_D's": 0.9}, "400 °C": {"prefactor_THz": 27.0, "log10_of_the_rate_per_second": {"r²SCAN": 7.5, "HSE06": 7.5, "DD-PBE0": 7.5, "HISS": 7.1, "HSE06, relaxed": 7.5}, "range_in_decades": 0.5, "H's_rate_over_D's": 1.0}}}, {"hop": "from H on metal to a hydroxyl", "saddles_on_the_way": 1, "H_moves_Å": [2.65], "film's_change": {"furthest_move": "In by 0.81 Å", "move_over_0.5_Å": "1 In and 1 O", "bonds_broken": "1 In–O", "bonds_made": "2 In–O"}, "saddle": {"its_unstable_mode_moves_most": "H", "hydrogen": [{"nearest_O_Å": 1.386, "next_O_Å": 2.25, "between_those_O_Å": 2.86, "nearest_O's_metals": "In at 2.08 Å (5 O), In at 2.23 Å (5 O), In at 2.34 Å (5 O)", "its_metals": "In at 2.07 Å (5 O), In at 2.15 Å (5 O), Ti at 2.17 Å (5 O)", "Bader_charge_e": -0.03}], "atoms_within_3.5_Å_of_the_moving_H_xyz": "H 0.00 0.00 0.00; O 0.97 0.98 0.12; In -0.17 1.02 -1.79; In -0.64 -1.86 -0.86; Ti -1.50 1.07 1.15; O -0.71 -0.18 2.12; O 0.92 -2.19 0.56; O 0.86 -0.76 -2.22; In 2.39 -0.46 0.62; O -1.37 2.15 -0.53; O -3.10 0.23 0.88; O -0.23 2.66 1.92", "imaginary_wavenumber_cm⁻¹": 1474}, "end": {"hydrogen_is": "a hydroxyl", "hydrogen": [{"nearest_O_Å": 0.989, "next_O_Å": 1.85, "between_those_O_Å": 2.83, "nearest_O's_metals": "In at 2.12 Å (5 O), In at 2.28 Å (5 O), In at 2.40 Å (5 O)", "Bader_charge_e": 0.59}], "trapped_electrons": {"of_the_highest_filled_level": "In with 5 O has 21% (and gains 0.67 e), In with 5 O has 8% (and gains 0.25 e)", "closest_of_those_metals": "In–In at 2.89 Å, against 3.19 in the perfect film"}}, "end_over_the_start_eV": {"r²SCAN": 0.56, "HSE06": 0.54, "DD-PBE0": 0.56, "HISS": 0.82, "HSE06, relaxed": 0.51}, "barrier_eV": {"r²SCAN": 2.04, "HSE06": 2.08, "DD-PBE0": 2.09, "HISS": 2.33, "HSE06, relaxed": 2.08}, "barrier's_range_across_methods": {"eV": 0.29, "percent_of_their_mean": 14}, "zero-point_change_eV": -0.06, "rates": {"100 °C": {"prefactor_THz": 1200.0, "log10_of_the_rate_per_second": {"HSE06": -13.0, "DD-PBE0": -13.1, "HISS": -16.4, "HSE06, relaxed": -13.0}, "range_in_decades": 3.4, "H's_rate_over_D's": 6.7}, "250 °C": {"prefactor_THz": 230.0, "log10_of_the_rate_per_second": {"HSE06": -5.6, "DD-PBE0": -5.8, "HISS": -8.1, "HSE06, relaxed": -5.6}, "range_in_decades": 2.4, "H's_rate_over_D's": 2.3}, "400 °C": {"prefactor_THz": 150.0, "log10_of_the_rate_per_second": {"HSE06": -1.4, "DD-PBE0": -1.5, "HISS": -3.3, "HSE06, relaxed": -1.4}, "range_in_decades": 1.9, "H's_rate_over_D's": 1.8}}, "notes": ["At the saddle, in r²SCAN, the highest filled level lies over the conduction edge or within 0.3 eV of it, so in a larger cell the band may take its electrons.", "At the end, in r²SCAN and HSE06, the highest filled level lies over the conduction edge or within 0.3 eV of it, so in a larger cell the band may take its electrons."]}]}], "note_on_the_runs": "A run of rough relaxations has up to four, with the time of all and the steps of the longest.", "run_times": ["rough r²SCAN relaxations of a search, in our DFT code, 10 runs (156 atoms): 261 to 1,065 s each on 4 vCPUs (AMD EPYC, Intel Xeon).", "rough r²SCAN bands, with their saddles and descents, in our DFT code, 36 runs (156 atoms): 206 to 10,157 s each on 4 vCPUs (AMD EPYC, Intel Xeon).", "r²SCAN saddle search and single point, in our DFT code, 6 runs (156 atoms): 228 to 507 s each on 8 vCPUs (AMD EPYC, Intel Xeon).", "single points in HSE06, DD-PBE0, HISS, with the search for lower states, in our DFT code, 4 runs (156 atoms): 696 to 1,361 s each on 16 vCPUs (AMD EPYC, Intel Xeon).", "HSE06 saddle search and single point, in our DFT code, 4 runs (156 atoms): 872 to 1,345 s each on 16 vCPUs (AMD EPYC, Intel Xeon).", "r²SCAN relaxation and single point, in our DFT code, 5 runs (156 atoms): 261 to 1,034 s each on 8 vCPUs (AMD EPYC, Intel Xeon).", "single points in HSE06, DD-PBE0, HISS, with the search for lower states, in our DFT code, 5 runs (156 atoms): 45 to 66 s each on one H100.", "HSE06 relaxation and single point, in our DFT code, 4 runs (156 atoms): 22 to 29 s each on one H100.", "the whole cell's rough r²SCAN force constants, by finite differences, in our DFT code, 8 runs (156 atoms): 156 to 189 s each on one H100.", "HSE06 saddle search and single point, in our DFT code (156 atoms): 51 s on one H100.", "HSE06 relaxation and single point, in our DFT code (156 atoms): 554 s on 16 vCPUs (AMD EPYC).", "single points in HSE06, DD-PBE0, HISS, with the search for lower states, in our DFT code (156 atoms): 3,145 s on 32 vCPUs (Intel Xeon).", "single points in r²SCAN, HSE06, DD-PBE0, HISS, with the search for lower states, in our DFT code, 2 runs (156 atoms): 46 to 80 s each on one H100."]}